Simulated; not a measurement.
{"material": "amorphous Hf₀.₈B₀.₂O₁.₉ on Si", "family": "amorphous insulators on silicon, germanium and other cubic channels", "design": {"channel": "Si", "host": "Hf", "guest": "B", "share": 0.2, "nitrogen": 0}, "what": "one periodic stack of amorphous Hf₀.₈B₀.₂O₁.₉ and Si(001), with two interfaces", "formula": "Hf32B8O92Si88", "method": "A stack is periodic, with two abrupt interfaces on Si(001), and has no native oxide, interlayer, hydrogen or fixed charge. The insulator has just enough extra anions to take the electrons of the faces' cut bonds. The insulator was melted and quenched between the faces by the learned potential PET-MAD, with every mass set to 25 u, under restraints that keep the channel whole, its back bonds free of anions, the anions apart and the film unpolarised. Then r²SCAN relaxed it for up to about eight steps at one k-point, with the channel's inner planes held, and lined up the two sides by the potentials at their atoms. The insulator's edges are medians over 6 cells of the glass alone, which PET-MAD quenched and r²SCAN relaxed. They are from PBE0 with 1/ε∞ of exact exchange, in one snapshot of PET-MAD's zero-point and 300 K vibrations. The channel's edges are HSE06's at r²SCAN's lattice, with the valence edge raised as spin–orbit coupling raises r²SCAN's. The code is our DFT code, but for the channel's lattice and spin–orbit shift and the glass's ε∞, which are VASP's.", "check_against_measurements": {"summary": "This method failed its check, against internal photoemission from one group on 12 channels and photoemission from seven groups on silicon. Between channels, a change in the insulator's conduction edge over the channel's valence edge was 0.68 eV off (root mean square), where 0.5 was allowed and predicting no change gives 0.70. A change of insulator was 0.69 eV off for electrons, against 0.64, and 0.87 for holes, against 0.92. Without silica, both were about twice as far off as predicting no change. Against internal photoemission, the conduction edges of insulators other than silica lay 0.5 eV too low on silicon, on average, and 0.5 eV too high on germanium. Barriers for holes were 0.7 eV too high on average, and Al₂O₃'s and HfO₂'s on silicon 0.9 to 2.3 eV too high. Nine of the alloy channels weren't compared, SiGe among them. The channel's gap, which the barrier for electrons subtracts, is unchecked, as are the density, the permittivity and the bonds.", "properties": {}}, "caveats": ["The potential feels no long-range field, and it sets where the ions near the interface end up, and so the interface's dipole. Melting eight pairs again in r²SCAN moved their mean barriers by up to 0.7 eV, and the standard errors leave that out.", "A stack has a gap if r²SCAN gives it over 0.3 eV at its one k-point. The others are averaged in, and the mean is unsound if they are the majority.", "By our own rule, a cell is partly crystallised if its cations' strongest Bragg peak is over half a perfect crystal's. Glassy ones have 0.15 to 0.4 of it, and some lie between.", "The hybrid's gaps of these glasses can miss those of real films by about 2 eV either way. Silica's is 9.9 eV against a measured 8.9 (Afanas'ev and Stesmans, 2000)."], "against_photoemission": "This very pair wasn't compared. In the check's HfO₂ on Si, the insulator's conduction edge over the channel's valence edge is 0.65 eV below the median of 3 series of measurements (whose values span 0.1 eV), and the barrier for holes is 1.12 eV above the median of 6 series of measurements (whose values span 0.6 eV). In the check's Hf₀.₉Si₀.₁O₂ on Si, the insulator's conduction edge over the channel's valence edge is 0.25 eV below one group's measured value, and the barrier for holes is 0.63 eV above one group's measured value. This design may miss by another amount.", "this_stack": {"electron_barrier_ev": 1.872, "hole_barrier_ev": 3.331, "r2scan_gap_at_one_k_point_ev": 1.292}, "mean_of_all_stacks": {"electron_barrier_ev": 1.719, "hole_barrier_ev": 3.484, "percent_with_a_gap": 80.0}, "partly_crystallised": false, "strongest_bragg_peak_of_the_cations": 0.327, "mean_atom_of_the_channel_faces": {"bonds_to_insulator_anions": 2.0, "bonds_to_insulator_cations": 0.0, "bonds_along_the_face": 0.0, "share_with_under_four_bonds": 0.0}, "largest_force_left_ev_angstrom": 0.237, "quench_ps": 13.8, "structure_from_learned_potential": {"lattice_angstrom": [[10.88, 0.0, 0.0], [0.0, 10.88, 0.0], [0.0, 0.0, 30.599]], "sites_fractional": [["Si", 0.0059, 0.0003, 0.4411], ["Si", 0.2119, 0.2068, 0.4474], ["Si", 0.0335, 0.5268, 0.4464], ["Si", 0.2329, 0.7416, 0.4334], ["Si", 0.517, 0.0173, 0.4422], ["Si", 0.7223, 0.2259, 0.4451], ["Si", 0.5236, 0.5241, 0.44], ["Si", 0.7308, 0.7194, 0.4477], ["Si", 0.1241, 0.3683, 0.4038], ["Si", 0.3675, 0.1213, 0.4012], ["Si", 0.1159, 0.8748, 0.3932], ["Si", 0.3813, 0.6284, 0.3962], ["Si", 0.6266, 0.3735, 0.3995], ["Si", 0.8702, 0.124, 0.4012], ["Si", 0.6297, 0.8707, 0.4024], ["Si", 0.877, 0.6195, 0.4025], ["Si", 0.9967, 0.2508, 0.357], ["Si", 0.2499, 0.9994, 0.354], ["Si", 0.991, 0.7447, 0.354], ["Si", 0.2503, 0.4944, 0.3568], ["Si", 0.4948, 0.2497, 0.3566], ["Si", 0.7505, 0.9971, 0.3563], ["Si", 0.5045, 0.7548, 0.3545], ["Si", 0.7524, 0.498, 0.356], ["Si", 0.125, 0.125, 0.3111], ["Si", 0.375, 0.375, 0.3111], ["Si", 0.125, 0.625, 0.3111], ["Si", 0.375, 0.875, 0.3111], ["Si", 0.625, 0.125, 0.3111], ["Si", 0.875, 0.375, 0.3111], ["Si", 0.625, 0.625, 0.3111], ["Si", 0.875, 0.875, 0.3111], ["Si", 0.0, 0.0, 0.2667], ["Si", 0.25, 0.25, 0.2667], ["Si", 0.0, 0.5, 0.2667], ["Si", 0.25, 0.75, 0.2667], ["Si", 0.5, 0.0, 0.2667], ["Si", 0.75, 0.25, 0.2667], ["Si", 0.5, 0.5, 0.2667], ["Si", 0.75, 0.75, 0.2667], ["Si", 0.125, 0.375, 0.2222], ["Si", 0.375, 0.125, 0.2222], ["Si", 0.125, 0.875, 0.2222], ["Si", 0.375, 0.625, 0.2222], ["Si", 0.625, 0.375, 0.2222], ["Si", 0.875, 0.125, 0.2222], ["Si", 0.625, 0.875, 0.2222], ["Si", 0.875, 0.625, 0.2222], ["Si", 0.0, 0.25, 0.1778], ["Si", 0.25, 0.0, 0.1778], ["Si", 0.0, 0.75, 0.1778], ["Si", 0.25, 0.5, 0.1778], ["Si", 0.5, 0.25, 0.1778], ["Si", 0.75, 0.0, 0.1778], ["Si", 0.5, 0.75, 0.1778], ["Si", 0.75, 0.5, 0.1778], ["Si", 0.125, 0.125, 0.1333], ["Si", 0.375, 0.375, 0.1333], ["Si", 0.125, 0.625, 0.1333], ["Si", 0.375, 0.875, 0.1333], ["Si", 0.625, 0.125, 0.1333], ["Si", 0.875, 0.375, 0.1333], ["Si", 0.625, 0.625, 0.1333], ["Si", 0.875, 0.875, 0.1333], ["Si", 0.0043, 0.9983, 0.0863], ["Si", 0.2476, 0.2544, 0.0871], ["Si", 0.0005, 0.5006, 0.0878], ["Si", 0.2514, 0.7507, 0.0869], ["Si", 0.4995, 0.0, 0.0873], ["Si", 0.7509, 0.25, 0.0875], ["Si", 0.5031, 0.4958, 0.0908], ["Si", 0.746, 0.7551, 0.0921], ["Si", 0.1263, 0.3846, 0.0396], ["Si", 0.3748, 0.1268, 0.0432], ["Si", 0.1337, 0.8738, 0.0384], ["Si", 0.3841, 0.6209, 0.0468], ["Si", 0.6256, 0.3782, 0.0441], ["Si", 0.8786, 0.1299, 0.0423], ["Si", 0.6301, 0.8745, 0.0444], ["Si", 0.8708, 0.6349, 0.0496], ["Si", 0.0224, 0.2349, 0.9965], ["Si", 0.2363, 0.03, 0.9938], ["Si", 0.9745, 0.7659, 0.0011], ["Si", 0.2817, 0.4915, 0.9967], ["Si", 0.4793, 0.2732, 0.0007], ["Si", 0.7766, 0.9786, 0.0012], ["Si", 0.5276, 0.7227, 0.0033], ["Si", 0.7376, 0.5276, 0.0041], ["O", 0.2878, 0.0133, 0.9442], ["O", 0.7737, 0.2388, 0.9042], ["O", 0.1099, 0.8807, 0.6779], ["O", 0.7866, 0.5879, 0.7761], ["O", 0.4658, 0.9537, 0.4871], ["O", 0.6992, 0.4475, 0.587], ["O", 0.4219, 0.1026, 0.8426], ["Hf", 0.7052, 0.6252, 0.5616], ["Hf", 0.2074, 0.8059, 0.8294], ["O", 0.2573, 0.3816, 0.7041], ["Hf", 0.0297, 0.651, 0.8951], ["O", 0.5402, 0.227, 0.9555], ["B", 0.9524, 0.6848, 0.7076], ["O", 0.5238, 0.9627, 0.7835], ["O", 0.0967, 0.1076, 0.726], ["O", 0.585, 0.8527, 0.7064], ["B", 0.0596, 0.2863, 0.7898], ["O", 0.7705, 0.277, 0.4917], ["O", 0.8869, 0.8828, 0.9893], ["Hf", 0.8258, 0.1788, 0.8429], ["Hf", 0.7121, 0.4427, 0.8071], ["B", 0.9122, 0.8079, 0.5007], ["Hf", 0.056, 0.5876, 0.5503], ["Hf", 0.1978, 0.3789, 0.6367], ["O", 0.8349, 0.4734, 0.9695], ["O", 0.8719, 0.2838, 0.5886], ["O", 0.4976, 0.4022, 0.675], ["O", 0.6274, 0.6165, 0.4645], ["O", 0.2844, 0.5625, 0.7542], ["O", 0.0358, 0.4081, 0.6734], ["O", 0.6712, 0.1, 0.5705], ["O", 0.2817, 0.6116, 0.858], ["O", 0.723, 0.0881, 0.7975], ["O", 0.2653, 0.2574, 0.4935], ["Hf", 0.2578, 0.4207, 0.8882], ["Hf", 0.3587, 0.3812, 0.5252], ["B", 0.6761, 0.935, 0.9238], ["Hf", 0.5249, 0.8807, 0.845], ["Hf", 0.6364, 0.2928, 0.6961], ["O", 0.926, 0.0406, 0.8674], ["O", 0.688, 0.7782, 0.8395], ["O", 0.0709, 0.4426, 0.5924], ["O", 0.9974, 0.7523, 0.5235], ["O", 0.5765, 0.5352, 0.8337], ["O", 0.7898, 0.7502, 0.4984], ["Hf", 0.3833, 0.8806, 0.7435], ["Hf", 0.4109, 0.5764, 0.8082], ["O", 0.8488, 0.3739, 0.8427], ["Hf", 0.5414, 0.8223, 0.6415], ["O", 0.3179, 0.4009, 0.8209], ["O", 0.599, 0.2235, 0.6286], ["O", 0.0603, 0.472, 0.8942], ["O", 0.4209, 0.772, 0.5256], ["Hf", 0.2769, 0.0721, 0.8825], ["Hf", 0.5391, 0.1619, 0.7935], ["B", 0.6124, 0.1023, 0.6099], ["O", 0.3719, 0.7946, 0.6175], ["O", 0.6204, 0.2706, 0.8391], ["O", 0.4964, 0.7135, 0.8818], ["O", 0.864, 0.9914, 0.7133], ["O", 0.5634, 0.6419, 0.6698], ["O", 0.1404, 0.634, 0.4509], ["O", 0.2236, 0.2439, 0.8882], ["O", 0.8547, 0.6428, 0.8706], ["Hf", 0.3354, 0.722, 0.9153], ["O", 0.3463, 0.8832, 0.8708], ["Hf", 0.8795, 0.3908, 0.9133], ["O", 0.0652, 0.6415, 0.6897], ["O", 0.4461, 0.4607, 0.4779], ["O", 0.1238, 0.1271, 0.9885], ["Hf", 0.0329, 0.9425, 0.7333], ["O", 0.2885, 0.8371, 0.4697], ["Hf", 0.5208, 0.3999, 0.6073], ["O", 0.6925, 0.4714, 0.9054], ["Hf", 0.1212, 0.4873, 0.7266], ["Hf", 0.3461, 0.6659, 0.5692], ["Hf", 0.6793, 0.6767, 0.7237], ["O", 0.5991, 0.1291, 0.7237], ["O", 0.5714, 0.9999, 0.6298], ["O", 0.3912, 0.7628, 0.8009], ["O", 0.5041, 0.5671, 0.5737], ["O", 0.4343, 0.774, 0.966], ["O", 0.2074, 0.8821, 0.7685], ["Hf", 0.7056, 0.9827, 0.7406], ["Hf", 0.2517, 0.1792, 0.7121], ["O", 0.2651, 0.5536, 0.9462], ["O", 0.1088, 0.1002, 0.4595], ["O", 0.6996, 0.8118, 0.9284], ["O", 0.2234, 0.2056, 0.6495], ["O", 0.9799, 0.2055, 0.8057], ["O", 0.1338, 0.9846, 0.8477], ["Hf", 0.7216, 0.2664, 0.5536], ["O", 0.4331, 0.4097, 0.8986], ["O", 0.3703, 0.3724, 0.9875], ["O", 0.0345, 0.401, 0.7732], ["O", 0.0481, 0.7085, 0.8294], ["O", 0.6637, 0.7588, 0.5975], ["O", 0.3902, 0.2562, 0.7665], ["O", 0.9272, 0.9123, 0.4754], ["O", 0.3497, 0.7479, 0.6992], ["O", 0.9837, 0.2814, 0.9489], ["Hf", 0.8627, 0.7415, 0.8076], ["O", 0.5284, 0.5895, 0.7517], ["O", 0.1873, 0.2512, 0.7859], ["O", 0.9955, 0.6889, 0.9567], ["O", 0.531, 0.3163, 0.5469], ["O", 0.1643, 0.7781, 0.9003], ["O", 0.7428, 0.8121, 0.7619], ["O", 0.342, 0.3714, 0.5923], ["B", 0.2997, 0.3051, 0.793], ["O", 0.9627, 0.9237, 0.8028], ["Hf", 0.5902, 0.3195, 0.9028], ["Hf", 0.6729, 0.6613, 0.8927], ["B", 0.0049, 0.9885, 0.8392], ["O", 0.9957, 0.4974, 0.4961], ["O", 0.7134, 0.0173, 0.955], ["Hf", 0.2034, 0.7462, 0.6539], ["O", 0.6151, 0.1237, 0.4565], ["O", 0.9682, 0.7481, 0.7458], ["O", 0.2491, 0.5377, 0.5341], ["O", 0.6461, 0.3401, 0.7594], ["O", 0.8792, 0.5869, 0.5809], ["O", 0.1644, 0.7038, 0.5899], ["O", 0.7794, 0.3738, 0.6734], ["O", 0.8422, 0.6547, 0.6897], ["B", 0.3918, 0.8547, 0.4947], ["Hf", 0.8942, 0.4269, 0.6251], ["O", 0.2845, 0.5601, 0.6481], ["Hf", 0.4071, 0.5575, 0.7005], ["O", 0.3575, 0.0329, 0.7128], ["O", 0.6118, 0.9809, 0.8888], ["O", 0.629, 0.621, 0.9811]]}, "structure_after_r2scan": {"lattice_angstrom": [[10.88, 0.0, 0.0], [0.0, 10.88, 0.0], [0.0, 0.0, 30.599]], "sites_fractional": [["Si", 0.0095, 0.0026, 0.4425], ["Si", 0.2128, 0.2093, 0.4473], ["Si", 0.0289, 0.5226, 0.4452], ["Si", 0.2396, 0.7305, 0.4409], ["Si", 0.5128, 0.0172, 0.4389], ["Si", 0.7204, 0.2189, 0.4436], ["Si", 0.5291, 0.5229, 0.4405], ["Si", 0.7329, 0.7208, 0.4477], ["Si", 0.1233, 0.3672, 0.4034], ["Si", 0.3674, 0.1268, 0.3998], ["Si", 0.1283, 0.8731, 0.3992], ["Si", 0.3842, 0.6273, 0.398], ["Si", 0.6292, 0.3721, 0.3997], ["Si", 0.872, 0.1204, 0.4011], ["Si", 0.6295, 0.8697, 0.4022], ["Si", 0.8782, 0.6225, 0.402], ["Si", 0.9965, 0.2495, 0.3565], ["Si", 0.2504, 0.999, 0.3546], ["Si", 0.9985, 0.7497, 0.3557], ["Si", 0.2507, 0.495, 0.3571], ["Si", 0.4963, 0.252, 0.3557], ["Si", 0.7507, 0.9962, 0.3558], ["Si", 0.5034, 0.7538, 0.3545], ["Si", 0.7531, 0.4991, 0.3557], ["Si", 0.125, 0.125, 0.3111], ["Si", 0.375, 0.375, 0.3111], ["Si", 0.125, 0.625, 0.3111], ["Si", 0.375, 0.875, 0.3111], ["Si", 0.625, 0.125, 0.3111], ["Si", 0.875, 0.375, 0.3111], ["Si", 0.625, 0.625, 0.3111], ["Si", 0.875, 0.875, 0.3111], ["Si", 0.0, 0.0, 0.2667], ["Si", 0.25, 0.25, 0.2667], ["Si", 0.0, 0.5, 0.2667], ["Si", 0.25, 0.75, 0.2667], ["Si", 0.5, 0.0, 0.2667], ["Si", 0.75, 0.25, 0.2667], ["Si", 0.5, 0.5, 0.2667], ["Si", 0.75, 0.75, 0.2667], ["Si", 0.125, 0.375, 0.2222], ["Si", 0.375, 0.125, 0.2222], ["Si", 0.125, 0.875, 0.2222], ["Si", 0.375, 0.625, 0.2222], ["Si", 0.625, 0.375, 0.2222], ["Si", 0.875, 0.125, 0.2222], ["Si", 0.625, 0.875, 0.2222], ["Si", 0.875, 0.625, 0.2222], ["Si", 0.0, 0.25, 0.1778], ["Si", 0.25, 0.0, 0.1778], ["Si", 0.0, 0.75, 0.1778], ["Si", 0.25, 0.5, 0.1778], ["Si", 0.5, 0.25, 0.1778], ["Si", 0.75, 0.0, 0.1778], ["Si", 0.5, 0.75, 0.1778], ["Si", 0.75, 0.5, 0.1778], ["Si", 0.125, 0.125, 0.1333], ["Si", 0.375, 0.375, 0.1333], ["Si", 0.125, 0.625, 0.1333], ["Si", 0.375, 0.875, 0.1333], ["Si", 0.625, 0.125, 0.1333], ["Si", 0.875, 0.375, 0.1333], ["Si", 0.625, 0.625, 0.1333], ["Si", 0.875, 0.875, 0.1333], ["Si", 0.0018, 0.9985, 0.0875], ["Si", 0.2469, 0.2552, 0.0878], ["Si", 0.9983, 0.5017, 0.088], ["Si", 0.2489, 0.7524, 0.088], ["Si", 0.4974, 0.0013, 0.0878], ["Si", 0.7494, 0.2513, 0.0881], ["Si", 0.504, 0.4951, 0.0902], ["Si", 0.7451, 0.7541, 0.0916], ["Si", 0.1226, 0.383, 0.0408], ["Si", 0.372, 0.1277, 0.0435], ["Si", 0.1307, 0.8766, 0.0399], ["Si", 0.3765, 0.6194, 0.0487], ["Si", 0.6275, 0.3766, 0.0422], ["Si", 0.8733, 0.1268, 0.0442], ["Si", 0.6259, 0.8753, 0.0449], ["Si", 0.8681, 0.6325, 0.048], ["Si", 0.0102, 0.237, 0.9998], ["Si", 0.2251, 0.0364, 0.9965], ["Si", 0.9742, 0.7681, 0.0028], ["Si", 0.2787, 0.4864, 0.9989], ["Si", 0.4793, 0.2706, 0.0008], ["Si", 0.7734, 0.9771, 0.0018], ["Si", 0.5139, 0.7272, 0.0062], ["Si", 0.7279, 0.5341, 0.0017], ["O", 0.2825, 0.0097, 0.9481], ["O", 0.7597, 0.2252, 0.9004], ["O", 0.1067, 0.8603, 0.6813], ["O", 0.779, 0.5836, 0.781], ["O", 0.4331, 0.9514, 0.4778], ["O", 0.6955, 0.4472, 0.5808], ["O", 0.433, 0.1317, 0.8571], ["Hf", 0.7101, 0.6248, 0.5569], ["Hf", 0.2064, 0.7945, 0.8335], ["O", 0.2368, 0.3258, 0.6979], ["Hf", 0.0348, 0.6354, 0.8993], ["O", 0.5368, 0.2229, 0.9551], ["B", 0.9445, 0.672, 0.7111], ["O", 0.4946, 0.9489, 0.7895], ["O", 0.0951, 0.0905, 0.7235], ["O", 0.5881, 0.8429, 0.7059], ["B", 0.043, 0.2603, 0.785], ["O", 0.7689, 0.2716, 0.4901], ["O", 0.8878, 0.8856, 0.9904], ["Hf", 0.817, 0.1647, 0.8389], ["Hf", 0.7025, 0.4336, 0.8097], ["B", 0.9162, 0.8107, 0.5006], ["Hf", 0.0581, 0.5823, 0.5471], ["Hf", 0.1859, 0.3532, 0.63], ["O", 0.7953, 0.5163, 0.9542], ["O", 0.8641, 0.2737, 0.5849], ["O", 0.4914, 0.3939, 0.6739], ["O", 0.6325, 0.616, 0.4666], ["O", 0.2828, 0.5225, 0.7489], ["O", 0.024, 0.3901, 0.6657], ["O", 0.6639, 0.0903, 0.5689], ["O", 0.2748, 0.5959, 0.8595], ["O", 0.7066, 0.0529, 0.8018], ["O", 0.2672, 0.2615, 0.4932], ["Hf", 0.2442, 0.4016, 0.8886], ["Hf", 0.3591, 0.3843, 0.5253], ["B", 0.6736, 0.9228, 0.9261], ["Hf", 0.5323, 0.8409, 0.8465], ["Hf", 0.6339, 0.2894, 0.6957], ["O", 0.9327, 0.0456, 0.8675], ["O", 0.6945, 0.747, 0.8472], ["O", 0.067, 0.4323, 0.5865], ["O", 0.002, 0.7513, 0.522], ["O", 0.5389, 0.4929, 0.8254], ["O", 0.793, 0.7533, 0.4982], ["Hf", 0.3696, 0.8636, 0.7451], ["Hf", 0.3841, 0.5509, 0.8049], ["O", 0.8536, 0.3594, 0.8413], ["Hf", 0.5437, 0.8118, 0.64], ["O", 0.2881, 0.3799, 0.8221], ["O", 0.5925, 0.2149, 0.6271], ["O", 0.0544, 0.455, 0.8981], ["O", 0.4647, 0.8046, 0.5347], ["Hf", 0.2776, 0.0619, 0.8871], ["Hf", 0.5204, 0.1381, 0.7966], ["B", 0.6071, 0.0944, 0.6086], ["O", 0.3732, 0.7676, 0.6191], ["O", 0.6288, 0.2561, 0.8299], ["O", 0.5049, 0.6874, 0.8882], ["O", 0.859, 0.9765, 0.7164], ["O", 0.5637, 0.6344, 0.6695], ["O", 0.138, 0.6267, 0.4531], ["O", 0.2089, 0.226, 0.894], ["O", 0.8589, 0.6185, 0.8768], ["Hf", 0.338, 0.7058, 0.9176], ["O", 0.3541, 0.8726, 0.8722], ["Hf", 0.8578, 0.3828, 0.909], ["O", 0.0531, 0.6254, 0.6924], ["O", 0.4519, 0.4638, 0.4796], ["O", 0.114, 0.1342, 0.9865], ["Hf", 0.0284, 0.9271, 0.736], ["O", 0.2985, 0.7765, 0.4896], ["Hf", 0.5225, 0.3987, 0.6062], ["O", 0.6711, 0.4447, 0.8915], ["Hf", 0.1212, 0.4587, 0.7181], ["Hf", 0.3463, 0.6795, 0.5607], ["Hf", 0.6733, 0.6707, 0.7274], ["O", 0.597, 0.1295, 0.7292], ["O", 0.5693, 0.9914, 0.6297], ["O", 0.3784, 0.7414, 0.803], ["O", 0.4886, 0.5636, 0.5711], ["O", 0.422, 0.7775, 0.9683], ["O", 0.2009, 0.8734, 0.7715], ["Hf", 0.6992, 0.9719, 0.7413], ["Hf", 0.2413, 0.14, 0.6956], ["O", 0.2596, 0.5467, 0.9485], ["O", 0.1104, 0.1035, 0.4614], ["O", 0.7062, 0.8036, 0.9339], ["O", 0.2035, 0.1738, 0.6343], ["O", 0.9449, 0.1875, 0.7923], ["O", 0.1359, 0.9735, 0.851], ["Hf", 0.7133, 0.2563, 0.5507], ["O", 0.4187, 0.3893, 0.8997], ["O", 0.3705, 0.371, 0.9894], ["O", 0.0374, 0.3739, 0.7652], ["O", 0.0447, 0.6991, 0.8343], ["O", 0.6679, 0.7457, 0.5977], ["O", 0.3671, 0.2251, 0.773], ["O", 0.9294, 0.9205, 0.4783], ["O", 0.3371, 0.7328, 0.7002], ["O", 0.9434, 0.2967, 0.9581], ["Hf", 0.8605, 0.7278, 0.8117], ["O", 0.5129, 0.5982, 0.7513], ["O", 0.1602, 0.2183, 0.7971], ["O", 0.9995, 0.6883, 0.9593], ["O", 0.5258, 0.3096, 0.5472], ["O", 0.1695, 0.7672, 0.9025], ["O", 0.7279, 0.8057, 0.769], ["O", 0.3418, 0.3726, 0.5935], ["B", 0.2724, 0.275, 0.797], ["O", 0.9633, 0.9127, 0.8064], ["Hf", 0.5653, 0.2857, 0.8951], ["Hf", 0.6855, 0.6414, 0.9054], ["B", 0.0083, 0.9813, 0.8414], ["O", 0.9878, 0.4927, 0.4947], ["O", 0.7078, 0.0126, 0.9554], ["Hf", 0.1943, 0.7232, 0.6545], ["O", 0.612, 0.1184, 0.4575], ["O", 0.9601, 0.7374, 0.7491], ["O", 0.2483, 0.5374, 0.5321], ["O", 0.6614, 0.3681, 0.7518], ["O", 0.8796, 0.5859, 0.5782], ["O", 0.1671, 0.695, 0.5891], ["O", 0.7648, 0.3717, 0.6652], ["O", 0.833, 0.6479, 0.6932], ["B", 0.4045, 0.8488, 0.4999], ["Hf", 0.8869, 0.4197, 0.6191], ["O", 0.2515, 0.534, 0.6592], ["Hf", 0.4101, 0.5543, 0.6983], ["O", 0.36, 0.0067, 0.7082], ["O", 0.6042, 0.9534, 0.8901], ["O", 0.6103, 0.6231, 0.9826]]}, "definitions": "The barrier for holes is the channel's valence edge less the insulator's, and that for electrons is the insulator's conduction edge less the channel's. By our own rule, the glass's valence edge passes over one filled level for every 20 anions, which in oxides usually puts it 0.2 to 0.7 eV under the highest, and with nitrogen can put it further. Its conduction edge passes over up to as many empty levels that are spread over fewer than ten atoms.", "run_times": ["r²SCAN and HSE06 on the channel's crystal in our DFT code (8 atoms): 26 s on 16 vCPUs (Intel Xeon).", "melt, quench and vibrations of the glass with PET-MAD, 6 runs (116 atoms): 1,076 to 4,463 s each on 4 vCPUs (AMD EPYC, Intel Xeon).", "r²SCAN relaxation of the glass in our DFT code, 6 runs (116 atoms): 196 to 1,174 s each on 16 vCPUs (AMD EPYC, Intel Xeon).", "levels of the glass in our DFT code, once with HSE06 and twice with dielectric-dependent PBE0, 6 runs (116 atoms): 834 to 1,668 s each on 16 vCPUs (Intel Xeon).", "melt and quench of the insulator on the channel with PET-MAD, 10 runs (220 atoms): 601 to 1,314 s each on 16 vCPUs (AMD EPYC, Intel Xeon).", "r²SCAN relaxation of the stack in our DFT code, 10 runs (220 atoms): 128 to 435 s each on 16 vCPUs (AMD EPYC, Intel Xeon)."]}